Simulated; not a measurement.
{"material": "amorphous SiO₂/largely crystalline HfO₂ with an oxide layer of 50% Li and 50% Ti", "family": "dipole layers between amorphous silica and largely crystalline hafnia", "design": {"dopant": "Li", "codopant": "Ti", "share": 50}, "added_cations_1e14_per_cm2": {"Li": 3.63, "Ti": 3.63}, "method": "Learned potentials made this structure. NEP89 quenched the two films, and PET-MAD relaxed them, and then, with every mass set to 25 u, melted the middle of the stack at 5000 K, held it at 3200 K for 4.5 ps, cooled it to 1400 K in 9 ps and then to 100 K, and relaxed it. r²SCAN at 500 eV (PAW, Γ point, dipole correction) then relaxed it for up to 12 steps, towards 0.12 eV/Å. Atoms tagged 0 stayed where the potentials put them, and those tagged 2 moved as one body. The undoped stacks' and crystalline oxides' values were calculated beforehand in the DFT code, with the same PAW files. A threshold shift is the vacuum step of a blank, which is the same stack with a layer of HfO₂, less this stack's.", "check_against_measurements": "This method missed its check: for six elements, differences between mean shifts were 0.32 V off, where 0.25 was allowed and predicting no change gives 0.44. That supports a large change's direction, and not its size. The other quantities are unchecked. No measured shift was compared for Li. Measured with Ti alone, in other stacks: about +0.25 V for 1 nm of its oxide (Maeng et al., Applied Physics Letters 96, 082905, 2010).", "limits": "There is no silicon channel, gate metal or fixed charge, and the layer was put at the interface by hand. The potentials have no explicit long-range electrostatics. PET-MAD's energies favour large dipoles more than r²SCAN's do, so it probably exaggerates differences between layers. The slab's free faces can set its gap. The melt's height is fixed by an assumed volume for each oxide, which the added thickness mostly repeats.", "note": "This is one small glass. Its step scatters from glass to glass by 0.6 to 1.2 V, depending on the layer, so only the mean of many is a prediction. A state's shares are as the DFT code divides it among the atoms, and another division would give other shares.", "zero_of_the_shifts": "The blank only adds HfO₂ to HfO₂, which should shift nothing, yet its vacuum step lies 0.26 ± 0.05 V from that of the stack with no layer, for an unknown cause. So the zero of these shifts is unsure by about that much, and those from the blank were mostly more negative than the measured ones.", "threshold_shift_of_all_cells_V": {"mean": -0.652, "standard_error": 0.075, "cells": 128, "mean_from_the_stack_with_no_layer": -0.387}, "r2SCAN": {"vacuum_step_hafnia_less_silica_eV": 0.404, "slab_gap_eV": 2.947, "highest_filled_state_shares": {"Si": 0.0, "O": 0.93, "Hf": 0.03, "Li": 0.01, "Ti": 0.03}, "lowest_empty_state_shares": {"Si": 0.02, "O": 0.18, "Hf": 0.0, "Li": 0.0, "Ti": 0.8}, "threshold_shift_V": -1.822, "largest_force_left_eV_per_angstrom": 0.092, "dopants": {"Li": {"effective_coordination_number": 3.08, "oxygen_bond_angstrom": 1.958, "share_of_its_oxygens_on_Si": 0.54, "share_of_its_oxygens_on_Hf": 0.38}, "Ti": {"effective_coordination_number": 3.91, "oxygen_bond_angstrom": 1.839, "share_of_its_oxygens_on_Si": 0.5, "share_of_its_oxygens_on_Hf": 0.38}}, "Si_O_Si_bridges": 43, "oxygens_on_one_Si": 10, "O_O_bonds": 0}, "structure_from_the_learned_potentials": {"cell_angstrom": [10.5, 10.5, 28.0], "elements": "Si O O Si Si Si Si O O Si Si O Si O O O O O O Si O O Si O O O O Si O Si O Si O O O O O O Si O O O Si O Si O Si Si O Si O Si Si O O Si O O O O O O O Si O Si O O O O O O O O O Hf Hf Hf O O O Hf O Hf O Hf O Hf Hf Hf O O O Hf O O Hf Hf O O Hf Hf O O O Hf O O Hf O O Hf O O O O O Hf Hf O O Hf O O Hf O O Hf Hf O O O O O O O O O O O Hf O O O O Li O O O Ti O Ti O O O O Li Li Ti Li Ti O", "tags": "000110000011010101110110011001011111011101001111100011011110010010101010121212222212222122112112112121211122111211212122112212222111211211211122111111111111111111", "positions_angstrom": [[0.76, 0.581, 5.789], [4.452, 4.374, 7.955], [8.65, 3.185, 6.678], [4.411, 4.579, 11.784], [10.084, 4.585, 10.365], [4.683, 7.5, 6.488], [5.706, 1.906, 5.881], [0.191, 9.733, 6.495], [2.17, 0.05, 5.136], [8.631, 1.666, 6.089], [5.922, 7.284, 12.414], [5.471, 5.789, 11.912], [9.533, 9.768, 7.638], [10.014, 10.152, 17.238], [4.379, 6.017, 5.875], [1.234, 6.954, 12.576], [1.183, 1.844, 6.714], [10.436, 9.515, 13.531], [7.494, 7.378, 11.989], [10.391, 2.877, 12.607], [5.341, 3.475, 5.617], [5.666, 10.355, 9.476], [5.098, 1.705, 13.168], [3.704, 10.429, 7.391], [3.813, 7.754, 7.844], [0.883, 10.01, 11.117], [0.997, 5.365, 10.428], [9.352, 4.511, 7.282], [2.787, 3.875, 5.978], [4.504, 6.833, 15.158], [4.206, 8.718, 5.498], [8.342, 6.954, 10.678], [10.074, 10.136, 9.109], [6.435, 1.895, 14.049], [4.994, 0.615, 11.929], [5.312, 8.517, 11.553], [7.197, 1.58, 5.338], [3.484, 9.464, 10.058], [3.618, 3.392, 8.976], [8.941, 5.494, 11.052], [8.646, 0.603, 7.331], [3.996, 4.132, 10.322], [1.56, 3.396, 6.925], [2.054, 3.38, 8.471], [3.007, 8.109, 9.258], [2.998, 5.213, 12.3], [2.015, 6.168, 11.389], [0.984, 10.409, 12.725], [3.05, 6.925, 10.375], [7.62, 7.162, 7.637], [9.89, 1.242, 5.096], [4.726, 0.668, 8.421], [4.872, 9.89, 10.862], [0.758, 1.5, 12.651], [8.622, 8.436, 7.634], [0.266, 8.988, 10.042], [7.449, 6.921, 9.276], [3.891, 1.81, 9.248], [4.901, 3.28, 12.593], [9.582, 4.357, 8.878], [0.354, 4.46, 6.646], [1.388, 8.311, 9.073], [4.675, 0.869, 5.161], [4.265, 4.461, 6.33], [10.213, 3.06, 10.944], [3.661, 10.243, 5.766], [7.09, 2.973, 17.196], [8.454, 5.859, 7.053], [9.626, 7.96, 10.502], [5.608, 1.663, 7.498], [0.738, 4.148, 13.027], [6.298, 7.531, 6.75], [2.022, 6.652, 17.335], [6.55, 1.459, 22.902], [1.422, 1.477, 15.528], [5.112, 1.458, 21.376], [6.036, 1.306, 17.662], [10.367, 4.953, 21.372], [6.224, 10.207, 21.09], [8.994, 4.952, 22.84], [3.698, 6.713, 20.897], [10.362, 1.457, 21.373], [10.065, 3.23, 17.404], [5.109, 8.459, 21.382], [3.696, 10.211, 20.894], [7.697, 10.206, 22.474], [8.956, 3.198, 20.889], [3.45, 6.665, 18.725], [7.7, 6.705, 22.475], [7.7, 3.202, 22.472], [2.082, 3.328, 17.159], [9.933, 6.65, 17.303], [3.738, 8.463, 22.854], [0.816, 4.97, 17.634], [4.836, 4.984, 18.551], [8.95, 6.708, 20.89], [3.321, 10.212, 18.79], [8.703, 10.188, 18.767], [1.298, 8.458, 22.901], [10.076, 4.99, 19.292], [2.447, 6.708, 22.479], [8.641, 3.135, 18.782], [6.233, 3.206, 21.081], [10.047, 1.396, 19.232], [4.44, 2.509, 16.869], [3.469, 3.226, 18.679], [0.983, 3.205, 21.081], [6.555, 4.954, 22.902], [0.745, 1.414, 17.472], [7.247, 10.178, 17.198], [7.568, 8.466, 19.07], [2.449, 3.205, 22.476], [2.983, 6.854, 14.525], [4.883, 8.291, 19.227], [0.976, 6.707, 21.088], [8.937, 1.529, 15.564], [0.974, 10.208, 21.088], [8.631, 6.701, 18.792], [2.445, 10.209, 22.478], [8.99, 8.457, 22.845], [7.805, 4.544, 15.417], [6.089, 8.56, 17.629], [3.74, 1.458, 22.851], [3.705, 3.204, 20.893], [6.478, 4.928, 16.978], [6.225, 6.708, 21.091], [1.303, 4.955, 22.902], [10.361, 8.458, 21.374], [5.116, 4.955, 21.378], [0.791, 8.238, 15.542], [7.602, 4.916, 18.77], [10.092, 8.452, 19.239], [8.946, 10.208, 20.888], [2.336, 4.925, 19.124], [4.827, 1.548, 19.273], [6.55, 8.457, 22.904], [4.752, 10.192, 17.392], [2.276, 1.517, 18.91], [1.298, 1.461, 22.903], [7.529, 1.389, 19.088], [0.866, 8.413, 17.597], [3.0, 3.937, 14.667], [3.744, 4.956, 22.846], [8.99, 1.452, 22.847], [8.934, 2.867, 13.205], [9.738, 10.324, 15.261], [4.548, 7.564, 16.609], [5.109, 5.368, 15.476], [3.917, 1.471, 14.216], [8.007, 2.718, 14.808], [7.155, 6.837, 17.149], [1.53, 8.263, 14.006], [0.64, 5.186, 15.484], [2.377, 9.759, 13.277], [1.96, 10.131, 17.326], [2.352, 8.41, 19.087], [0.221, 1.304, 10.182], [4.942, 3.885, 14.502], [2.964, 2.331, 15.568], [9.256, 5.795, 15.596], [1.785, 5.148, 14.185], [5.506, 7.483, 13.97]]}, "structure_after_r2SCAN": {"cell_angstrom": [10.5, 10.5, 28.0], "elements": "Si O O Si Si Si Si O O Si Si O Si O O O O O O Si O O Si O O O O Si O Si O Si O O O O O O Si O O O Si O Si O Si Si O Si O Si Si O O Si O O O O O O O Si O Si O O O O O O O O O Hf Hf Hf O O O Hf O Hf O Hf O Hf Hf Hf O O O Hf O O Hf Hf O O Hf Hf O O O Hf O O Hf O O Hf O O O O O Hf Hf O O Hf O O Hf O O Hf Hf O O O O O O O O O O O Hf O O O O Li O O O Ti O Ti O O O O Li Li Ti Li Ti O", "tags": "000110000011010101110110011001011111011101001111100011011110010010101010121212222212222122112112112121211122111211212122112212222111211211211122111111111111111111", "positions_angstrom": [[0.76, 0.581, 5.789], [4.452, 4.374, 7.955], [8.65, 3.185, 6.678], [4.42, 4.465, 11.802], [10.082, 4.491, 10.381], [4.683, 7.5, 6.488], [5.706, 1.906, 5.881], [0.191, 9.733, 6.495], [2.17, 0.05, 5.136], [8.631, 1.666, 6.089], [5.92, 7.148, 12.397], [5.502, 5.66, 11.855], [9.533, 9.768, 7.638], [10.033, 9.701, 17.232], [4.379, 6.017, 5.875], [1.25, 6.897, 12.519], [1.183, 1.844, 6.714], [10.527, 9.378, 13.617], [7.489, 7.29, 11.976], [10.451, 2.735, 12.598], [5.341, 3.475, 5.617], [5.62, 10.264, 9.431], [5.092, 1.544, 13.1], [3.704, 10.429, 7.391], [3.813, 7.754, 7.844], [0.858, 9.843, 11.158], [1.009, 5.244, 10.445], [9.352, 4.511, 7.282], [2.787, 3.875, 5.978], [4.548, 6.51, 15.132], [4.206, 8.718, 5.498], [8.331, 6.857, 10.665], [10.106, 10.07, 9.107], [6.45, 1.687, 13.936], [4.986, 0.505, 11.84], [5.302, 8.394, 11.545], [7.197, 1.58, 5.338], [3.451, 9.35, 10.074], [3.616, 3.379, 8.973], [8.93, 5.402, 11.056], [8.646, 0.603, 7.331], [3.993, 4.073, 10.328], [1.56, 3.396, 6.925], [2.054, 3.38, 8.471], [2.987, 8.007, 9.267], [3.017, 5.104, 12.329], [2.037, 6.043, 11.4], [1.055, 10.256, 12.764], [3.053, 6.792, 10.345], [7.62, 7.162, 7.637], [9.89, 1.242, 5.096], [4.726, 0.668, 8.421], [4.856, 9.754, 10.829], [0.844, 1.358, 12.585], [8.622, 8.436, 7.634], [0.259, 8.881, 10.033], [7.435, 6.871, 9.26], [3.882, 1.793, 9.235], [4.877, 3.138, 12.578], [9.582, 4.357, 8.878], [0.354, 4.46, 6.646], [1.375, 8.207, 9.056], [4.675, 0.869, 5.161], [4.265, 4.461, 6.33], [10.206, 2.959, 10.941], [3.661, 10.243, 5.766], [7.08, 2.542, 17.191], [8.454, 5.859, 7.053], [9.599, 7.861, 10.446], [5.608, 1.663, 7.498], [0.786, 4.026, 12.989], [6.298, 7.531, 6.75], [2.05, 6.165, 17.332], [6.569, 0.966, 22.918], [1.453, 1.041, 15.54], [5.131, 0.965, 21.392], [6.073, 0.854, 17.663], [10.387, 4.46, 21.388], [6.244, 9.714, 21.105], [9.014, 4.459, 22.856], [3.718, 6.22, 20.912], [10.381, 0.964, 21.389], [10.091, 2.731, 17.429], [5.129, 7.966, 21.398], [3.716, 9.718, 20.909], [7.717, 9.713, 22.49], [8.976, 2.705, 20.904], [3.448, 6.184, 18.753], [7.719, 6.213, 22.49], [7.72, 2.71, 22.488], [2.104, 2.88, 17.185], [9.959, 6.194, 17.334], [3.758, 7.97, 22.87], [0.825, 4.49, 17.672], [4.832, 4.516, 18.477], [8.969, 6.215, 20.905], [3.347, 9.713, 18.804], [8.728, 9.72, 18.784], [1.317, 7.965, 22.917], [10.073, 4.506, 19.301], [2.467, 6.215, 22.494], [8.652, 2.679, 18.791], [6.252, 2.713, 21.096], [10.078, 0.901, 19.247], [4.437, 2.036, 16.853], [3.497, 2.749, 18.698], [1.003, 2.712, 21.097], [6.575, 4.461, 22.918], [0.788, 0.922, 17.515], [7.282, 9.713, 17.211], [7.574, 8.01, 19.12], [2.468, 2.713, 22.491], [3.01, 6.567, 14.535], [4.878, 7.816, 19.238], [0.996, 6.215, 21.104], [8.858, 1.118, 15.52], [0.994, 9.716, 21.103], [8.642, 6.248, 18.818], [2.464, 9.716, 22.494], [9.01, 7.965, 22.86], [7.878, 4.173, 15.483], [6.116, 8.111, 17.668], [3.76, 0.965, 22.866], [3.725, 2.711, 20.908], [6.493, 4.512, 16.981], [6.244, 6.216, 21.106], [1.323, 4.462, 22.917], [10.381, 7.966, 21.39], [5.136, 4.462, 21.393], [0.761, 7.785, 15.496], [7.608, 4.463, 18.765], [10.106, 7.982, 19.236], [8.966, 9.716, 20.903], [2.349, 4.447, 19.162], [4.866, 1.097, 19.273], [6.57, 7.964, 22.92], [4.782, 9.742, 17.423], [2.311, 1.034, 18.922], [1.317, 0.968, 22.918], [7.556, 0.93, 19.083], [0.877, 7.928, 17.59], [2.973, 3.64, 14.736], [3.763, 4.464, 22.862], [9.01, 0.96, 22.863], [9.024, 2.639, 13.242], [9.664, 9.944, 15.296], [4.589, 7.182, 16.598], [5.186, 5.045, 15.391], [3.922, 1.283, 14.146], [8.025, 2.393, 14.801], [7.19, 6.406, 17.174], [1.566, 8.061, 14.009], [0.612, 4.732, 15.54], [2.444, 9.564, 13.245], [1.992, 9.644, 17.329], [2.346, 7.922, 19.085], [0.285, 1.157, 10.336], [4.874, 3.523, 14.536], [2.951, 1.967, 15.592], [9.288, 5.448, 15.64], [1.805, 4.885, 14.3], [5.506, 7.258, 13.959]]}, "run_times": ["melt and quench of 2 cells with the learned potential PET-MAD, 64 runs (162 atoms): 2,114 to 5,623 s each on 4 vCPUs (AMD EPYC, Intel Xeon).", "r²SCAN relaxation, 128 runs (162 atoms): 72 to 1,006 s each on 16 vCPUs (AMD EPYC, Intel Xeon).", "HSE06 single point, 4 runs (162 atoms): 407 to 1,090 s each on 16 vCPUs (AMD EPYC, Intel Xeon)."]}